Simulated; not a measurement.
{"formula": "K3MnCrO8", "space_group": "R3m", "property": "point defect", "of": {"defect": "interstitial K"}, "method": {"name": "r²SCAN supercell at one k-point, searched from several starting structures in PBEsol, corrected for its size, and set against HSE06's band edges", "program": "VASP 6.6.1, with our DFT code for the band edges and the permittivity, and pydefect 0.10.1 for the correction"}, "notes": ["Charges from +1 to −1 were calculated, in a supercell of 52 atoms whose images lie 9.7 Å apart. There, at one mean-value k-point, away from Γ, VASP relaxed six defect structures with PBEsol, and then, with r²SCAN, the best at each charge that the defect held. A relaxation stops, often at its first step in the second functional, once it is predicted to gain under 4 meV more in the first or 8 meV in the second, and that gain is counted. One that runs out of steps may have up to 50 meV left. The size correction (after Kumagai and Oba) uses a static permittivity of 5.7 to 8.5 by axis.", "Only its likeliest places were calculated, so a lower one may have been missed. Only the nearest neighbours are listed, so longer bonds may be left out."], "caution": "Some of these results are doubtful; see the notes after them.", "values": {"stable_charges": null, "transition_levels": null, "formation_energy_with_fermi_level_at_valence_band_top_eV": null, "formation_energy_with_fermi_level_in_mid_gap_eV": null}, "structure": {"cell": {"a": 5.755, "c": 21.16}, "sites": [["K", "3a", 0, 0, 0], ["K", "3a", 0, 0, 0.1935], ["K", "3a", 0, 0, 0.4054], ["Mn", "3a", 0, 0, 0.6066], ["Cr", "3a", 0, 0, 0.7921], ["O", "3a", 0, 0, 0.5316], ["O", "3a", 0, 0, 0.8696], ["O", "9b", 0.1547, 0.8453, 0.7653], ["O", "9b", 0.1821, 0.8179, 0.2984]], "relaxed_in": "r²SCAN", "starting_structure": "a calculated one from the Materials Project"}, "ground_state": {"method": "r²SCAN", "program": "our DFT code", "energy_above_hull_meV_per_atom": 8, "magnetic_order": "none"}, "notes_on_the_results": {"notes": ["The band edges are HSE06's, by our DFT code, 2.1 eV apart. Aligned by the mean electrostatic potential, HSE06's valence-band top lies 0.64 eV below r²SCAN's, and its conduction-band bottom 0.37 eV above r²SCAN's, whose gap is 1.04 eV with the supercell's settings. Unless it is said below, a deep level stays put while those edges move, so its depth changes by that edge's shift.", "The defect's levels aren't settled, since at a charge of +1 and −1 the whole cell rearranged. Started from the same rearrangement, the perfect supercell gains nothing that matters in PBEsol, so the rearrangement is the defect's own, and reaches too far for this cell.", "The study goes on without counting those runs of the defect, so none of the numbers below is settled. That leaves no calculated state at a charge of −1, though one there may be stable. It may lie far lower, so any formation energy below may be far too high, and any charge beyond those that were calculated is a guess. As the Fermi level rises through the gap, the defect's charge goes from +1 to 0. (+1/0) lies 0.81 eV above the valence-band top and 1.24 eV below the conduction-band bottom: its electron traps itself on a single Mn (one with 4 O neighbours). That comes from the closed shell's own orbital, counted from the band edge, which avoids the self-interaction that spreads such a carrier. This level moves with that edge, so HSE06's shift is no part of its depth.", "At a charge of +1, it has 6 O at 2.50 to 2.83 Å and 1 K at 2.72 Å, and one K atom has moved 1.3 Å away from it. At a charge of 0 the defect has the trapped electron. 59% of its orbital is on one Mn, with 37% in all on four O nearby. The Mn's 4 bonds to O, of 1.60 Å, lengthen by 0.03 Å. Farther out, two O at 3.65 to 5.41 Å move most, by 0.17 to 0.21 Å outwards.", "Formation energy, not settled: 1.67 eV with the Fermi level in mid-gap (0.86 eV at the valence-band top and 1.67 eV at the conduction-band bottom), with a chemical potential, counted from the element at 0 K, of −3.45 eV for K, in equilibrium with solid KMn₈O₁₆ from the Materials Project and solid K₃Mn₂O₈ from the Materials Project. By these energies the crystal can't form from O₂ at 1000 K and 1 bar (−1.10 eV for O), so, of the growths that its competing phases allow, the one that needs the least of that gas is taken, whether or not it is the best. These energies put the crystal 6 meV per atom above its competing phases of other formulas, which is within the functional's error, so it is taken as level with them, which narrows the chemical potentials' range or fixes them.", "At a charge of 0 the defect can capture a hole from the valence-band top, which frees 0.81 eV. Its luminescence isn't settled, since its levels aren't, so these numbers are only for information. The atoms then move, by 3.3 amu^½ Å in mass-weighted distance, and give 0.60 eV to phonons, so the emission peaks at 0.21 eV. Of that relaxation, 0.33 eV is the correction for the cell's size, mostly for the ions' polarisation beyond it. The motion and its forces are only those within the cell. By the forces that set off that motion, the phonons' mean energy is 69 meV, and so the Huang–Rhys factor is 8.7. That makes the band 0.48 eV wide at half its height in the cold, and 0.51 eV at 300 K. The two states' parabolas cross 0.02 eV up, which is the classical barrier to capture without light. Any error in HSE06's gap passes into these energies.", "At a charge of +1 and −1 at least one starting structure didn't settle, or rearranged the whole cell, and is left out.", "These further numbers aren't settled. Another state at a charge of +1 isn't counted, since the whole cell rearranged. If it is counted, then by r²SCAN's own states, at +1 and 0, without the trapped one, (+1/0) lies 0.18 eV below the conduction-band bottom. A carrier in a wide orbital is counted from its band edge there, and moves with it from r²SCAN to HSE06. The energy of so spread an electron depends on the cell. At its one k-point, the perfect crystal's lowest empty level lies 0.00 eV above the conduction-band bottom.", "The remaining notes are on the crystal's structure and ground state.", "At its size, the gap in r²SCAN is typically 20 to 40% too narrow, by our tests, and can be under half the real one."], "on_the_method": {"known_error": "This sort of defect wasn't checked systematically, but donors' levels deeper than 0.1 eV were 0.4 eV from measured ones on average, and anion vacancies' 0.6 eV; formation energies were 0.5 eV off for Schottky and Frenkel pairs, nearly all in halides, and a like calculation of neutral oxygen vacancies was 0.8 eV off."}}, "run_times": {"this_property": ["Our DFT code, r²SCAN single point (13 atoms, 4×4×4 k-mesh): 12 s on 4 vCPUs (Intel Xeon).", "Our DFT code, HSE06 single point with band energies (13 atoms, 108 k-points, bands at 2 k-points): 93 s on 16 vCPUs (Intel Xeon).", "Our DFT code, r²SCAN single point with band energies (13 atoms, 108 k-points, bands at 4 k-points): 18 s on 4 vCPUs (Intel Xeon).", "Our DFT code, r²SCAN DFPT Γ-point phonons, permittivity and Born charges with their ground state (13 atoms, 128 k-points, further k-points of its own for the field's response): 52 s on 16 vCPUs (AMD EPYC).", "pydefect, finite-size charge corrections, 12 runs: 2 to 3 s each on 4 vCPUs (Intel Xeon), summing to 25 s.", "Its runs, timed or not, include those on the perfect crystal, and any on an element, but not those behind its hull of competing phases."]}}